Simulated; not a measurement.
{"formula": "YbHAt", "space_group": "P4/nmm", "property": "orbital make-up of the electronic states", "method": {"name": "r²SCAN+rVV10, with Löwdin's projections of the states", "program": "our DFT code", "known_error": "In our tests on 61 crystals, our DFT code and VASP agreed within 0.05 eV on a centre and 1 point on a share nine times in ten, but another choice of orbitals often changes a share by 10 to 60% of itself, and typically moves a centre by 0.1 eV, or by 0.3 for an early metal's d and 0.7 for a metal's p."}, "notes": ["Our DFT code projects the states on free atoms' orbitals, made orthogonal by Löwdin's method, and our own script averages over energy, so counts and shares are approximate.", "A shell's centre is the mean energy of the middle 80% of its filled states, over all its element's atoms, and its marks are the means around their 10% and 90% points. Its count includes its share of the bonds, so a formally empty shell has one too.", "Energies are from the valence-band top, and states are counted down to −12 eV, or −17 for Yb 5d and At 6p. A shell may have gaps between its marks, so its centre is a mean and needn't be a level. Weight in a distant band can pull a mark far out, and the centre too.", "The shares of the highest filled and the lowest empty state are means over any states that are degenerate with them. Those within 0.3 eV can differ, since a flatter band nearby can outweigh that state.", "The rest of the states lies in shells that aren't named, such as most elements' outer s, or in no orbital, as between the atoms. Most metals' empty p shells aren't projected on, so their neighbours' counts and shares take in part of that weight.", "The d shell of Yb is wide enough to take in part of the neighbours' states, so its weight in the filled states can be too high.", "These states are calculated without spin–orbit coupling, which would split At 6p and Yb 4f, and could mix or swap the make-up of the band edges.", "The remaining notes are on the crystal's structure and ground state.", "Nearly all the compounds of At from which the hull is built are copies of like elements' compounds, so a missing competing phase is likelier than usual.", "r²SCAN puts ytterbium's filled 4f states too high, so the real gap may be much wider than r²SCAN's.", "The ground state's two gaps alone don't show whether spin–orbit coupling has inverted the bands.", "With spin–orbit coupling a gap in r²SCAN+rVV10 is usually too narrow, unless the bands are inverted, so it needn't be nearer the real one than the gap without."], "caution": "The crystal's structure or ground state is in some doubt; see the notes after the results.", "values": {"filled_shells": {"Yb 5d": {"electrons_per_atom": 1.6, "centre_eV": -5.29, "lower_mark_eV": -13.5, "upper_mark_eV": -2.5}, "Yb 4f": {"electrons_per_atom": 13.9, "centre_eV": -0.1, "lower_mark_eV": -0.2, "upper_mark_eV": 0.0}, "H 1s": {"electrons_per_atom": 1.1, "centre_eV": -5.25, "lower_mark_eV": -6.9, "upper_mark_eV": -3.8}, "At 6p": {"electrons_per_atom": 5.1, "centre_eV": -4.17, "lower_mark_eV": -5.6, "upper_mark_eV": -3.0}}, "shares_within_0.3_eV_of_the_valence_band_top_percent": {"Yb 4f": 99, "Yb 5d": 1}, "shares_within_0.3_eV_of_the_conduction_band_bottom_percent": {"Yb 5d": 40, "Yb 4f": 13, "At 6p": 9, "H 1s": 1, "the rest": 36}, "shares_of_the_highest_filled_state_percent": {"Yb 4f": 95, "At 6p": 3, "H 1s": 1}, "shares_of_the_lowest_empty_state_percent": {"Yb 5d": 35, "Yb 4f": 22, "At 6p": 7, "the rest": 36}}, "structure": {"origin_choice": 2, "cell": {"a": 4.013, "c": 8.939}, "sites": [["Yb", "2c", 0.25, 0.25, 0.1262], ["H", "2a", 0.75, 0.25, 0], ["At", "2c", 0.25, 0.25, 0.6839]], "relaxed_in": "r²SCAN+rVV10", "starting_structure": "a guess, made by putting other elements into another crystal's structure, with its cell estimated from like compounds, by learned potentials and a fit to DFT's volumes"}, "ground_state": {"method": "r²SCAN+rVV10", "program": "our DFT code", "energy_above_hull_meV_per_atom": 0, "magnetic_order": "none"}, "notes_on_the_results": {"notes": ["The remaining notes are on the crystal's structure and ground state.", "One compound that might be among its lowest competing phases, Yb₆At₁₃ (structure by analogy, space group P-1, with 38 atoms in its primitive cell), went uncalculated, so the energy above the hull may be too low.", "r²SCAN binds trivalent Yb too weakly, by about 0.6 eV for each Yb atom beyond its usual error, and divalent YbCl₂ by 0.4, in our tests against measurement. Spin–orbit coupling, left out unless a result names it, is strong in At. In our r²SCAN tests it raised four astatides' formation energies by 0.2 eV per At atom, lowered KAtF₄'s by as much, and narrowed the astatides' gaps by up to 0.9 eV."]}, "run_times": {"this_property": ["Our DFT code, r²SCAN+rVV10 single point with density of states (6 atoms, 196 k-points, 1,372-point k-mesh for the density of states): 25 s on 16 vCPUs (Intel Xeon)."]}}